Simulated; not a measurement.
{"material": "amorphous Si₀.₈La₀.₂O₁.₁₆N₀.₅ on Si", "family": "amorphous insulators on silicon, germanium and other cubic channels", "design": {"channel": "Si", "host": "Si", "guest": "La", "share": 0.2, "nitrogen": 0.3}, "what": "one cell of amorphous Si₀.₈La₀.₂O₁.₁₆N₀.₅", "formula": "La9N21O50Si34", "method": "Quenched from the melt with the learned potential PET-MAD, which also gave the vibrations, and relaxed with its cell in r²SCAN (our DFT code). The gap with vibrations is from one snapshot, so its difference from the gap at rest is noisy. A gap is at Γ. It passes over one filled level for every 20 anions, and up to as many empty ones that are spread over fewer than ten atoms. The optical permittivity is from r²SCAN in VASP.", "check_against_measurements": {"summary": "This method failed its check, against internal photoemission from one group on 12 channels and photoemission from seven groups on silicon. Between channels, a change in the insulator's conduction edge over the channel's valence edge was 0.68 eV off (root mean square), where 0.5 was allowed and predicting no change gives 0.70. A change of insulator was 0.69 eV off for electrons, against 0.64, and 0.87 for holes, against 0.92. Without silica, both were about twice as far off as predicting no change. Against internal photoemission, the conduction edges of insulators other than silica lay 0.5 eV too low on silicon, on average, and 0.5 eV too high on germanium. Barriers for holes were 0.7 eV too high on average, and Al₂O₃'s and HfO₂'s on silicon 0.9 to 2.3 eV too high. Nine of the alloy channels weren't compared, SiGe among them. The channel's gap, which the barrier for electrons subtracts, is unchecked, as are the density, the permittivity and the bonds.", "properties": {}}, "caveats": ["By our own rule, a cell is partly crystallised if its cations' strongest Bragg peak is over half a perfect crystal's. Glassy ones have 0.15 to 0.4 of it, and some lie between.", "The hybrid's gaps of these glasses can miss those of real films by about 2 eV either way. Silica's is 9.9 eV against a measured 8.9 (Afanas'ev and Stesmans, 2000)."], "quench_ps": 13.8, "partly_crystallised": false, "density_g_cm3": 3.373, "optical_permittivity_zz": 2.978, "gap_ev": {"r2scan": 4.254, "hse06": 5.308, "dielectric_dependent_pbe0": 6.817, "dielectric_dependent_pbe0_with_vibrations": 6.376}, "cations": {"La": {"anions_around": 6.333, "median_bond_angstrom": 2.54}, "Si": {"anions_around": 4.029, "median_bond_angstrom": 1.662}}, "largest_force_left_ev_angstrom": 0.04, "structure_from_learned_potential": {"lattice_angstrom": [[11.735, 0.0, 0.0], [0.0, 11.735, 0.0], [0.0, 0.0, 11.735]], "sites_fractional": [["O", 0.8799, 0.2838, 0.6125], ["O", 0.5436, 0.9352, 0.1169], ["Si", 0.285, 0.3786, 0.8546], ["Si", 0.3325, 0.7246, 0.1231], ["Si", 0.2027, 0.9982, 0.3993], ["O", 0.0975, 0.6175, 0.0325], ["O", 0.69, 0.7021, 0.9651], ["Si", 0.2711, 0.0167, 0.8169], ["Si", 0.9745, 0.62, 0.3089], ["O", 0.0188, 0.776, 0.9278], ["La", 0.1047, 0.6352, 0.8249], ["N", 0.0824, 0.8688, 0.1065], ["O", 0.7061, 0.5313, 0.2256], ["Si", 0.9421, 0.3655, 0.3167], ["Si", 0.8082, 0.0427, 0.6083], ["Si", 0.6663, 0.4985, 0.7735], ["Si", 0.7974, 0.2571, 0.5056], ["N", 0.3044, 0.0256, 0.2904], ["Si", 0.6186, 0.7388, 0.8546], ["O", 0.0513, 0.6131, 0.4241], ["O", 0.3837, 0.5441, 0.6565], ["O", 0.1643, 0.0823, 0.0991], ["Si", 0.5269, 0.3904, 0.9476], ["Si", 0.3935, 0.1749, 0.9679], ["O", 0.9351, 0.7144, 0.7317], ["N", 0.0669, 0.3415, 0.3746], ["O", 0.4008, 0.3973, 0.4973], ["La", 0.5516, 0.1211, 0.2234], ["N", 0.5009, 0.8565, 0.3238], ["Si", 0.0891, 0.5718, 0.5472], ["O", 0.2153, 0.0958, 0.7209], ["N", 0.6949, 0.7698, 0.1859], ["Si", 0.7166, 0.8009, 0.6172], ["O", 0.1554, 0.9916, 0.9031], ["O", 0.4549, 0.2496, 0.335], ["Si", 0.405, 0.3735, 0.3526], ["Si", 0.8254, 0.0383, 0.0182], ["N", 0.4186, 0.441, 0.8636], ["O", 0.6341, 0.6699, 0.3791], ["O", 0.1895, 0.4741, 0.5473], ["N", 0.689, 0.8161, 0.7583], ["O", 0.8332, 0.3465, 0.4023], ["O", 0.8824, 0.7042, 0.0793], ["Si", 0.7273, 0.6604, 0.2749], ["Si", 0.1275, 0.8241, 0.2381], ["N", 0.3959, 0.0664, 0.8771], ["O", 0.5654, 0.6103, 0.8072], ["O", 0.7822, 0.1131, 0.1285], ["N", 0.308, 0.882, 0.7771], ["O", 0.9686, 0.0488, 0.0045], ["Si", 0.0201, 0.7359, 0.071], ["Si", 0.3126, 0.4389, 0.5994], ["O", 0.5959, 0.46, 0.6652], ["N", 0.4956, 0.4692, 0.2796], ["Si", 0.7669, 0.7765, 0.0576], ["N", 0.5337, 0.4663, 0.0709], ["O", 0.6999, 0.0762, 0.6878], ["N", 0.6733, 0.3005, 0.1805], ["O", 0.7711, 0.6722, 0.5888], ["La", 0.5972, 0.0102, 0.846], ["Si", 0.8673, 0.6091, 0.6745], ["O", 0.1053, 0.9152, 0.3412], ["La", 0.0584, 0.2664, 0.0032], ["O", 0.2862, 0.2594, 0.9259], ["O", 0.807, 0.9024, 0.5863], ["N", 0.803, 0.5207, 0.7647], ["O", 0.7722, 0.0983, 0.9046], ["N", 0.4743, 0.6986, 0.1508], ["N", 0.3337, 0.6668, 0.8243], ["O", 0.9739, 0.5343, 0.6164], ["O", 0.0123, 0.2642, 0.8227], ["O", 0.8482, 0.6731, 0.3379], ["Si", 0.4472, 0.5514, 0.1554], ["Si", 0.6157, 0.429, 0.1896], ["Si", 0.1672, 0.3505, 0.2775], ["Si", 0.2732, 0.1189, 0.1822], ["N", 0.7868, 0.9038, 0.9983], ["O", 0.6658, 0.2899, 0.5183], ["La", 0.9064, 0.89, 0.8111], ["Si", 0.1879, 0.5127, 0.0579], ["O", 0.9392, 0.4947, 0.2631], ["La", 0.315, 0.7669, 0.6105], ["O", 0.8524, 0.2931, 0.0065], ["La", 0.6221, 0.4677, 0.4819], ["O", 0.926, 0.0577, 0.682], ["O", 0.6469, 0.4078, 0.8781], ["O", 0.1555, 0.0896, 0.4817], ["La", 0.0818, 0.1967, 0.6301], ["Si", 0.3614, 0.7961, 0.8781], ["O", 0.1471, 0.6731, 0.621], ["Si", 0.5559, 0.8183, 0.1853], ["O", 0.9138, 0.2801, 0.208], ["N", 0.3894, 0.1509, 0.1081], ["O", 0.2976, 0.8967, 0.4478], ["O", 0.2811, 0.4171, 0.3165], ["O", 0.8101, 0.1167, 0.4887], ["O", 0.5046, 0.8119, 0.8882], ["O", 0.2087, 0.2266, 0.2366], ["Si", 0.5408, 0.7605, 0.4301], ["O", 0.2709, 0.3611, 0.7116], ["O", 0.1396, 0.4143, 0.1472], ["O", 0.4379, 0.6885, 0.4793], ["Si", 0.4227, 0.5652, 0.7904], ["Si", 0.0965, 0.9857, 0.0269], ["La", 0.8216, 0.2698, 0.8018], ["N", 0.275, 0.7972, 0.2363], ["N", 0.3074, 0.577, 0.1134], ["O", 0.5133, 0.2518, 0.9521], ["Si", 0.3573, 0.8885, 0.3163], ["O", 0.3111, 0.8004, 0.0085], ["N", 0.183, 0.4541, 0.9226], ["N", 0.0495, 0.7044, 0.2233], ["O", 0.6045, 0.822, 0.5378], ["Si", 0.8001, 0.2563, 0.1298]]}, "structure_after_r2scan": {"lattice_angstrom": [[11.71, 0.057, 0.156], [0.057, 11.803, 0.274], [0.156, 0.274, 11.76]], "sites_fractional": [["O", 0.9051, 0.2837, 0.6127], ["O", 0.5423, 0.9368, 0.1126], ["Si", 0.2837, 0.3797, 0.8566], ["Si", 0.3293, 0.7226, 0.1225], ["Si", 0.1885, 0.9821, 0.3984], ["O", 0.097, 0.6172, 0.0323], ["O", 0.6968, 0.7068, 0.9565], ["Si", 0.2825, 0.0245, 0.8173], ["Si", 0.9719, 0.6154, 0.3066], ["O", 0.0321, 0.7822, 0.9211], ["La", 0.1049, 0.6331, 0.8244], ["N", 0.0804, 0.8705, 0.1019], ["O", 0.705, 0.5277, 0.2234], ["Si", 0.939, 0.3619, 0.3188], ["Si", 0.8218, 0.041, 0.6098], ["Si", 0.6558, 0.4991, 0.765], ["Si", 0.8107, 0.2618, 0.5203], ["N", 0.2917, 0.0156, 0.29], ["Si", 0.6187, 0.7376, 0.8489], ["O", 0.0472, 0.6099, 0.421], ["O", 0.3685, 0.5505, 0.6608], ["O", 0.1513, 0.0855, 0.1037], ["Si", 0.5238, 0.3919, 0.9497], ["Si", 0.3924, 0.1746, 0.9705], ["O", 0.9276, 0.7025, 0.7456], ["N", 0.0617, 0.333, 0.3783], ["O", 0.4004, 0.4012, 0.501], ["La", 0.545, 0.1222, 0.2178], ["N", 0.4938, 0.8492, 0.319], ["Si", 0.0896, 0.5764, 0.5455], ["O", 0.2331, 0.1054, 0.7171], ["N", 0.6914, 0.7663, 0.1792], ["Si", 0.727, 0.8058, 0.6064], ["O", 0.1664, 0.0056, 0.9064], ["O", 0.4601, 0.2482, 0.3472], ["Si", 0.4057, 0.3713, 0.3575], ["Si", 0.8226, 0.044, 0.0137], ["N", 0.4153, 0.4427, 0.8655], ["O", 0.6273, 0.6623, 0.3752], ["O", 0.1894, 0.4776, 0.5461], ["N", 0.6838, 0.8138, 0.7448], ["O", 0.8262, 0.3496, 0.4073], ["O", 0.8843, 0.7106, 0.0692], ["Si", 0.723, 0.6551, 0.2703], ["Si", 0.1211, 0.8207, 0.2341], ["N", 0.4043, 0.0725, 0.8785], ["O", 0.5633, 0.6108, 0.8111], ["O", 0.7843, 0.1119, 0.1292], ["N", 0.3168, 0.8913, 0.7791], ["O", 0.966, 0.0508, 0.9961], ["Si", 0.0229, 0.7388, 0.0658], ["Si", 0.3106, 0.444, 0.6021], ["O", 0.5775, 0.4803, 0.6596], ["N", 0.4936, 0.4655, 0.2767], ["Si", 0.7658, 0.7797, 0.0505], ["N", 0.5365, 0.4691, 0.0678], ["O", 0.7118, 0.064, 0.6907], ["N", 0.6715, 0.298, 0.1834], ["O", 0.7837, 0.6794, 0.5825], ["La", 0.6004, 0.009, 0.8477], ["Si", 0.8668, 0.6073, 0.6737], ["O", 0.0932, 0.9042, 0.3386], ["La", 0.0594, 0.2704, 0.0057], ["O", 0.2836, 0.2586, 0.9288], ["O", 0.8253, 0.9035, 0.5852], ["N", 0.7934, 0.51, 0.7501], ["O", 0.7628, 0.1139, 0.9087], ["N", 0.4714, 0.698, 0.1479], ["N", 0.3342, 0.6725, 0.8249], ["O", 0.9769, 0.536, 0.6202], ["O", 0.0184, 0.2689, 0.8266], ["O", 0.8428, 0.6649, 0.3323], ["Si", 0.4473, 0.5514, 0.1524], ["Si", 0.6154, 0.4276, 0.1877], ["Si", 0.1653, 0.3441, 0.2816], ["Si", 0.2619, 0.1136, 0.1839], ["N", 0.7825, 0.9108, 0.9908], ["O", 0.6864, 0.2985, 0.5666], ["La", 0.9031, 0.8848, 0.808], ["Si", 0.1883, 0.5128, 0.0595], ["O", 0.9411, 0.4915, 0.2623], ["La", 0.3135, 0.7744, 0.6188], ["O", 0.8549, 0.2981, 0.0104], ["La", 0.6254, 0.4584, 0.4814], ["O", 0.9381, 0.052, 0.6828], ["O", 0.6398, 0.4028, 0.8692], ["O", 0.1417, 0.0654, 0.4865], ["La", 0.092, 0.1938, 0.6255], ["Si", 0.3634, 0.7981, 0.8788], ["O", 0.1437, 0.6778, 0.6146], ["Si", 0.5517, 0.8165, 0.1803], ["O", 0.9086, 0.2774, 0.2152], ["N", 0.3809, 0.1432, 0.11], ["O", 0.285, 0.8798, 0.444], ["O", 0.2792, 0.4054, 0.3216], ["O", 0.8203, 0.1254, 0.4947], ["O", 0.506, 0.8084, 0.8917], ["O", 0.2044, 0.2212, 0.241], ["Si", 0.5494, 0.7647, 0.4303], ["O", 0.2707, 0.3629, 0.7158], ["O", 0.1414, 0.4127, 0.1515], ["O", 0.4551, 0.7034, 0.5083], ["Si", 0.4198, 0.5682, 0.7892], ["Si", 0.0948, 0.9916, 0.0241], ["La", 0.8289, 0.2838, 0.8027], ["N", 0.2694, 0.7913, 0.2346], ["N", 0.307, 0.5759, 0.1118], ["O", 0.5096, 0.255, 0.9662], ["Si", 0.3491, 0.8791, 0.3135], ["O", 0.3082, 0.8009, 0.0076], ["N", 0.1824, 0.4555, 0.9265], ["N", 0.0457, 0.7022, 0.2176], ["O", 0.6336, 0.8355, 0.5087], ["Si", 0.8002, 0.2546, 0.1333]]}, "run_times": ["r²SCAN and HSE06 on the channel's crystal in our DFT code (8 atoms): 26 s on 16 vCPUs (Intel Xeon).", "melt, quench and vibrations of the glass with PET-MAD, 6 runs (114 atoms): 2,198 to 2,307 s each on 4 vCPUs (AMD EPYC).", "r²SCAN relaxation of the glass in our DFT code, 6 runs (114 atoms): 199 to 964 s each on 16 vCPUs (AMD EPYC, Intel Xeon).", "levels of the glass in our DFT code, once with HSE06 and twice with dielectric-dependent PBE0, 6 runs (114 atoms): 216 to 518 s each on 16 vCPUs (AMD EPYC, Intel Xeon).", "melt and quench of the insulator on the channel with PET-MAD, 10 runs (232 atoms): 568 to 1,410 s each on 16 vCPUs (AMD EPYC, Intel Xeon).", "r²SCAN relaxation of the stack in our DFT code, 10 runs (232 atoms): 103 to 299 s each on 16 vCPUs (AMD EPYC, Intel Xeon)."]}